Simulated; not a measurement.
{"formula": "YTiO3", "space_group": "Pnma", "property": "the elastic constants, and the bulk, shear and Young's moduli", "method": {"name": "small strains, starting from the crystal as relaxed in revTPSS", "program": "VASP 6.6.1", "run_in": "revTPSS", "as_run": ["VASP strained the relaxed crystal, in revTPSS."], "in_general": "The cell is strained slightly along each independent direction, its atoms are relaxed, and the elastic constants are read from the stresses, in the ground state's own method and magnetic order. The moduli are Hill's means for a dense polycrystal at 0 K. They say how a perfect crystal gives at first, and nothing of when it yields or breaks. Our DFT code, VASP or ABINIT gives the forces and stresses, and our own scripts fit the constants to them. Outside our DFT code they also relax the atoms, and they correct VASP's stress for its cutoff.", "caveats": ["The ground state's runs didn't search the filling of the open d or f shell, so a state of lower energy, perhaps with a gap, may have been missed."]}, "notes": ["VASP strained the relaxed crystal, in revTPSS."], "caution": "Some of these results are doubtful; see the notes after them.", "values": {"bulk_modulus_in_GPa": null, "shear_modulus_in_GPa": null, "Young's_modulus_in_GPa": null}, "structure": {"cell": {"a": 5.72, "b": 7.598, "c": 5.3}, "sites": [["Y", "4c", 0.0753, 0.25, 0.4756], ["Ti", "4a", 0, 0, 0], ["O", "4c", 0.4566, 0.25, 0.6216], ["O", "8d", 0.195, 0.5565, 0.6894]], "relaxed_in": "revTPSS", "starting_structure": "a measured one from the Crystallography Open Database"}, "notes_on_the_results": {"notes": ["Stiffness: no reliable result. A strained cell lies 2.4 meV per atom higher than it would if its stress were linear in the strain, so the stresses give no reliable elastic constants. That can happen where a strain lets an open shell's orbitals or spins settle into another state, or where the crystal is near an instability.", "A linear fit to the stresses all the same gives, in GPa, C₁₁ = 314, C₁₂ = 144, C₁₃ = 157, C₂₂ = 296, C₂₃ = 115, C₃₃ = 278, C₄₄ = 72.1, C₅₅ = 85.9, C₆₆ = 96.6 (atoms relaxed under strains of about 2%, x along a and y in the plane of a and b). Hill's mean of those gives a bulk modulus of 190 GPa and a shear modulus of 81.5 GPa. These numbers may be far off, and don't count as results."]}, "run_times": {"this_calculation": ["The learned potential PET-OMat, finite-difference Hessian to precondition DFT's relaxation, 8 runs (20 atoms): 10 to 14 s each on 4 vCPUs (AMD EPYC), summing to 1.7 min.", "VASP, revTPSS relaxation in a fixed cell for the elastic constants, 8 runs (20 atoms, 880 k-points, spin-polarised): from 57 min (2 steps) to 5.2 h (11 steps) on 32 vCPUs, summing to 27 h.", "Together these used 873 vCPU-hours."]}}